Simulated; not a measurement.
{"formula": "Ba3MoO6", "space_group": "P2_1/c", "property": "Seebeck coefficient against doping and temperature", "of": {"carriers": "holes"}, "method": {"name": "Boltzmann equation at a constant relaxation time, on HSE06's bands with spin–orbit coupling, as our own script fitted them to its levels and r²SCAN's", "program": "The DFT code and BoltzTraP2 26.3.1", "known_error": "In our only tests with gaps over 1 eV in r²SCAN, on three oxides and TiCoSb, whose gaps reach 2.2 eV, it fell short of all 14 measured coefficients, typically by a third. Our checks add no k-points between the lines that a note describes, so a value can occasionally be off by several times what they show, above all where many bands cross near an edge, as in a supercell."}, "notes": ["Each mass is that of one parabolic band with as many holes and the same conductivity or Seebeck coefficient.", "The values without an axis are for grains of all orientations side by side. In so low a symmetry the axes are the conductivity's principal ones, which are found anew at each doping and temperature.", "While one sign of carrier conducts, the coefficient depends on how the relaxation time changes with energy, and not on its length. The second set of values has scattering in proportion to the density of states, which in doped crystals missed measurements by more, nearly always falling short, and sometimes had the wrong sign.", "Doping only moves the Fermi level in the static crystal's bands, which is crude at 10²¹ per cm³. Phonon drag and polarons are left out, and whether the crystal can be so doped or so heated isn't calculated.", "The remaining notes are on the crystal's structure and ground state.", "The gap in r²SCAN is typically 20 to 30% too narrow, by our tests."], "caution": "Some of these results are doubtful; see the notes after them.", "structure": {"cell": {"a": 6.138, "b": 6.291, "c": 10.621, "beta": 124.56}, "sites": [["Ba", "2a", 0, 0, 0], ["Ba", "4e", 0.259, 0.0399, 0.7477], ["Mo", "2d", 0.5, 0, 0.5], ["O", "4e", 0.2007, 0.0384, 0.2911], ["O", "4e", 0.2896, 0.6749, 0.0413], ["O", "4e", 0.3901, 0.251, 0.0583]], "relaxed_in": "r²SCAN", "starting_structure": "a calculated one from the Alexandria database"}, "values": {"net_doping_per_cm3": [1e+18, 1e+19, 1e+20, 1e+21], "seebeck_coefficient_microvolt_per_K": {"300 K": [752, 554, 356, 164], "600 K": [804, 606, 407, 208], "900 K": [835, 637, 438, 239]}, "seebeck_coefficient_with_scattering_by_density_of_states_microvolt_per_K": {"300 K": [709, 510, 314, 131], "600 K": [789, 591, 393, 198], "900 K": [826, 628, 429, 232]}, "seebeck_coefficient_by_axis_microvolt_per_K": {"best conducting": {"300 K": [750, 551, 354, 160], "600 K": [801, 602, 404, 204], "900 K": [830, 632, 434, 234]}, "second": {"300 K": [756, 558, 360, 167], "600 K": [803, 605, 406, 206], "900 K": [831, 632, 434, 234]}, "third": {"300 K": [752, 553, 356, 165], "600 K": [812, 614, 415, 218], "900 K": [851, 653, 454, 257]}}, "conductivity_over_relaxation_time_1e18_per_ohm_m_s": {"300 K": [0.0056, 0.056, 0.55, 5.0], "600 K": [0.0038, 0.038, 0.38, 3.5], "900 K": [0.0029, 0.029, 0.29, 2.7]}, "conductivity_over_relaxation_time_by_axis_1e18_per_ohm_m_s": {"best conducting": {"300 K": [0.0074, 0.074, 0.73, 6.6], "600 K": [0.0049, 0.049, 0.49, 4.5], "900 K": [0.0037, 0.037, 0.37, 3.4]}, "second": {"300 K": [0.006, 0.059, 0.59, 5.4], "600 K": [0.0041, 0.041, 0.41, 3.8], "900 K": [0.0031, 0.031, 0.31, 2.9]}, "third": {"300 K": [0.0034, 0.034, 0.33, 3.0], "600 K": [0.0024, 0.024, 0.24, 2.2], "900 K": [0.0019, 0.019, 0.19, 1.8]}}, "fermi_level_below_the_valence_band_top_eV": {"300 K": [-0.17, -0.11, -0.05, 0.02], "600 K": [-0.39, -0.27, -0.15, -0.03], "900 K": [-0.63, -0.45, -0.27, -0.09]}, "conductivity_mass_in_electron_masses": {"300 K": [5.1, 5.1, 5.1, 5.6], "600 K": [7.4, 7.4, 7.4, 8.0], "900 K": [9.7, 9.7, 9.8, 10]}, "seebeck_mass_in_electron_masses": {"300 K": [7.4, 7.4, 7.4, 6.9], "600 K": [5.5, 5.5, 5.5, 5.1], "900 K": [4.7, 4.7, 4.7, 4.5]}, "highest_power_factor_over_relaxation_time_1e10_W_per_m_K2_s": {"300 K": 14, "600 K": 15, "900 K": 16}, "doping_at_that_power_factor_per_cm3": {"300 K": 8e+20, "600 K": 1e+21, "900 K": 1e+21}, "seebeck_coefficient_at_that_power_factor_microvolt_per_K": {"300 K": 179, "600 K": 208, "900 K": 239}, "gap_of_these_bands_eV": 3.51}, "ground_state": {"method": "r²SCAN", "program": "dft", "energy_above_hull_meV_per_atom": 23, "magnetic_order": "none"}, "notes_on_the_results": {"notes": ["The holes are so heavy that they may hop rather than move in bands, which the calculation assumes.", "The bands are r²SCAN's, corrected by a fit to HSE06's own levels at 36 k-points. Near the edges the fit misses a point that is left out of it by about 2 meV, on average.", "The bands have a gap of 3.51 eV, against a gap of 2.56 eV in r²SCAN with spin–orbit coupling.", "Within 0.3 eV of their top, the valence bands have maxima at the zone-boundary point k = (0, 0.5, 0.5) (one valley, shared by 2 bands), at the zone-boundary point k = (0.5, 0, 0) (one valley, 0.21 eV lower), at the zone-boundary point k = (0.5, 0, −0.5) (one valley, 0.29 eV lower) and at the zone-boundary point k = (0, 0.5, 0) (one valley, 0.29 eV lower). Here k is in the reciprocal axes of the conventional cell. Valleys with a barrier of under 15 meV between them count as one. Where two bands cross, the interpolation can make the crossing look like a valley.", "The sums count the calculated bands' states within 1.2 eV of the band edges, with BoltzTraP2's limit on the Fermi function's argument (fd._FD_XMAX) set to 60. For the second set, our script finds the mean squared velocity at each energy in bins of 0.005 meV, on up to eight randomly shifted k-meshes.", "BoltzTraP2 interpolated the bands from 442 k-points that symmetry leaves distinct, and misses further points near the edges by about 1 meV. The crystal's lattice planes lie up to 8.7 Å apart, so each k-point near a band edge was put on a line of 16 across the zone, at right angles to those planes. As a check, the sums were repeated with lines of half as many, and with a Fourier series that is smoother from one line to the next, each time with other random shifts. That changes the given tables of Seebeck coefficients and conductivities by 3% or less, with a coefficient's size taken as at least 86 μV/K and at most 500.", "The highest power factor is sought among the dopings of 10¹⁷ to 10²¹ per cm³ that give the coefficient the carriers' own sign, and leave the Fermi level within 0.5 eV of the gap. At 600 and 900 K it is still rising at one of those limits."]}, "run_times": {"this_property": ["r²SCAN+SOC single point with band energies, 4 runs (20 atoms, 36 k-points): from 16 s (bands at 6 k-points) to 54 s (bands at 70 k-points) on 16 vCPUs (AMD EPYC), summing to 2.6 min.", "Gaussian-process model of a hybrid's correction to the bands, 3 runs: 2 s each on 4 vCPUs (Intel Xeon), summing to 6 s.", "HSE06+SOC single point with band energies, 3 runs (20 atoms, 12 k-points, light settings): from 40 s to 97 s (both of those: bands at 9 k-points) on 32 vCPUs (AMD EPYC), summing to 3.7 min.", "r²SCAN+SOC single point with band energies, 4 runs (20 atoms, 36 k-points): from 45 s (bands at 78 k-points) to 1.7 min (bands at 77 k-points) on 16 vCPUs (Intel Xeon), summing to 5.2 min.", "BoltzTraP2, band interpolation and Boltzmann transport, 3 runs (20 atoms, 24 bands): from 18 s (226 irreducible k-points) to 24 s (442 irreducible k-points) on 4 vCPUs (Intel Xeon), summing to 66 s.", "BoltzTraP2, band interpolation and search for valleys (20 atoms, 24 bands, 138 irreducible k-points): 2 s on 4 vCPUs (Intel Xeon).", "Together these used 4.1 vCPU-hours."]}}